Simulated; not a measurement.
{"formula": "CsHS2O6F2", "space_group": "C2/c", "property": "Bader charges", "method": {"name": "r²SCAN, with Bader's analysis of the density", "program": "our DFT code", "known_error": "In our tests on over 100 crystals, our DFT code's and VASP's mean charges of an element differed by 0.01 e in the median, and by about 0.3 e at most, in perchlorates, where our DFT code's match a calculation with all the electrons."}, "notes": ["A Bader charge is not an oxidation state: in a salt it's usually smaller, and in an alloy it also counts how the atoms share the space.", "Our own script averages the atoms' charges, and gives any maximum of the density on a bond between two like atoms of a non-metal or metalloid to those atoms.", "The remaining notes are on the crystal's structure and ground state.", "The gap in r²SCAN is typically 20 to 30% too narrow, by our tests."], "structure": {"cell": {"a": 13.642, "b": 7.655, "c": 9.483, "beta": 129.38}, "sites": [["Cs", "4e", 0, 0.1156, 0.25], ["H", "4c", 0.25, 0.25, 0], ["S", "8f", 0.1711, 0.3474, 0.7179], ["O", "8f", 0.0768, 0.2142, 0.6455], ["O", "8f", 0.2193, 0.3853, 0.6245], ["O", "8f", 0.2263, 0.1641, 0.0811], ["F", "8f", 0.1015, 0.4784, 0.2015]], "relaxed_in": "r²SCAN", "starting_structure": "a calculated one from the Materials Project"}, "values": {"mean_charges_e": {"Cs": 0.95, "H": 0.68, "S": 4.05, "O": -1.38, "F": -0.73}, "mean_basin_volumes_Å3": {"Cs": 36.4, "H": 1.1, "S": 3.8, "O": 18.5, "F": 16.1}}, "ground_state": {"method": "r²SCAN", "program": "our DFT code", "energy_above_hull_meV_per_atom": 0, "magnetic_order": "none"}, "run_times": {"this_property": ["Our DFT code, r²SCAN single point with Bader charges (24 atoms, 100 k-points): 17 s on 16 vCPUs (AMD EPYC)."]}}